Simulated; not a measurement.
{"formula": "NdCuSn", "space_group": "P6_3mc", "property": "band gap", "method": {"name": "HSE06, without phonons or spin–orbit coupling", "program": "our DFT code", "known_error": "In our tests HSE06 closed several narrow gaps, of up to 0.3 eV, and an optical one of 0.75 eV. A zero can also be false where the real crystal has a lower symmetry."}, "notes": ["The remaining notes are on the crystal's structure and ground state.", "Nd is calculated as trivalent, with its 4f electrons held in the core, so their moment and levels are left out. Its PAW file is pslibrary's, regenerated with an added f projector that was set by agreement with VASP.", "The ground state's values with spin–orbit coupling are our DFT code's without it, plus the changes that VASP finds in r²SCAN, since our DFT code can't add it with our PAW files that hold 4f electrons in the core."], "structure": {"cell": {"a": 4.577, "c": 7.684}, "sites": [["Nd", "2a", 0, 0, 0], ["Cu", "2b", "1/3", "2/3", 0.1933], ["Sn", "2b", "1/3", "2/3", 0.7673]], "relaxed_in": "r²SCAN", "starting_structure": "a calculated one from the Materials Project"}, "values": {"band_gap_eV": 0.0}, "ground_state": {"method": "r²SCAN", "program": "our DFT code", "energy_above_hull_meV_per_atom": 0, "band_gap_eV": 0.0, "band_gap_with_spin_orbit_eV": 0.0, "magnetic_order_without_4f_moments": "none"}, "run_times": {"this_property": ["Our DFT code, HSE06 single point with band energies (6 atoms, 144 k-points, bands at 1 k-point): 41 s on 16 vCPUs (AMD EPYC)."]}}